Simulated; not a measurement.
{"formula": "Na4MoO2N2", "space_group": "P-1", "property": "surface energy and band edges", "of": {"face": "(2 -2 1)", "termination": "Na (out of Na4MoO2), with N at 0.13 Å, Na3MoO2 (out of Na4MoO2) at 1.59 Å and N at 1.79 Å beneath it as cut"}, "method": {"name": "r²SCAN on a slab, with HSE06 for the band edges that are marked so", "program": "dft", "known_error": "In our tests on ten faces, ionisation energies were on average 0.4 eV off in HSE06 and 0.8 in r²SCAN, and up to 1.1 and 1.7 too low (MgO), and seven faces' affinities 0.3 and 0.4 eV off on average, and up to 0.9 and 1.2; the surface energy is untested."}, "notes": ["The band edges are the crystal's own, and leave out the face's states in the gap.", "The cut isn't flat, but goes round some atoms.", "The cut breaks 14.9 Na–N (2.40 to 2.63 Å) and 6.2 Na–O (2.36 to 2.44 Å) bonds per nm², for the two new faces together.", "The slab is bare and stoichiometric. A learned potential (PET-OMat) chose its cut and starting positions, from which r²SCAN relaxed it, with its middle held. A reconstruction may have been missed.", "The remaining notes are on the crystal's structure and ground state.", "The gap in r²SCAN is typically 20 to 30% too narrow, by our tests."], "caution": "Some of these results are doubtful; see the notes after them.", "values": {"surface_energy_J_per_m2": 0.77, "ionisation_energy_eV": 4.0, "electron_affinity_eV": 1.29, "ionisation_energy_hse06_eV": 4.53, "electron_affinity_hse06_eV": 1.04, "gap_at_face_eV": 1.73, "filled_surface_states_above_valence_top_eV": 0.54, "empty_surface_states_below_conduction_bottom_eV": 0.44, "tensile_surface_stress_averaged_over_directions_N_per_m": -0.2, "outer_atoms_move_out_from_slab_middle_A": {"Na": -0.29}}, "structure": {"cell": {"a": 5.844, "b": 5.868, "c": 8.808, "alpha": 82.9, "beta": 71.77, "gamma": 68.94}, "sites": [["Na", "2i", 0.0205, 0.2612, 0.4422], ["Na", "2i", 0.1102, 0.7226, 0.1832], ["Na", "2i", 0.2591, 0.2384, 0.0165], ["Na", "2i", 0.445, 0.2418, 0.5988], ["Mo", "2i", 0.3413, 0.7199, 0.7626], ["O", "2i", 0.1407, 0.5162, 0.8141], ["O", "2i", 0.3477, 0.8434, 0.9468], ["N", "2i", 0.2054, 0.9622, 0.6376], ["N", "2i", 0.3446, 0.4559, 0.3535]], "relaxed_in": "r²SCAN", "starting_structure": "a calculated one from the Materials Project", "slab": {"atoms": 198, "thickness_A": 18.2, "surface_cell": {"a": 9.66, "b": 16.74, "gamma": 90.5}}}, "ground_state": {"method": "r²SCAN", "program": "dft", "energy_above_hull_meV_per_atom": 0, "magnetic_order": "none"}, "notes_on_the_results": {"notes": ["Relaxing moves Na atoms by up to 1.2 Å, so the values are of a face that has rearranged, and may no longer end as it was cut."]}, "run_times": {"this_property": ["The learned potential PET-OMat, first guess at the structure, which DFT may not use (18 atoms): 14 s on 4 vCPUs (Intel Xeon).", "The learned potential PET-OMat, screening and relaxations of candidate slabs, 3 runs (at most 128 atoms): from 3.4 min (1 face) to 9.7 min (18 faces) on 16 vCPUs, summing to 17 min.", "r²SCAN relaxation in a fixed cell, 6 runs (cell with vacuum): from 22 s (54 atoms, 6 k-points, 6 steps) to 3.3 min (180 atoms, 4 k-points, 7 steps) on 16 vCPUs (AMD EPYC), summing to 9.3 min.", "r²SCAN single point, 10 runs: from 6 s (18 atoms, 72 k-points) to 1.9 min (198 atoms, 6 k-points, cell with vacuum) on 16 vCPUs, summing to 7.3 min.", "r²SCAN single point (18 atoms, 60 k-points): 19 s on 4 vCPUs (AMD EPYC).", "r²SCAN single point with band energies, 3 runs (cell with vacuum): from 72 s (90 atoms, 12 k-points, bands at 22 k-points) to 4.4 min (198 atoms, 6 k-points, bands at 14 k-points) on 16 vCPUs (AMD EPYC), summing to 9.1 min.", "r²SCAN single point with band energies, 2 runs (18 atoms, bands at 1 k-point): 6 s (32 k-points) and 7 s (40 k-points) on 4 vCPUs (AMD EPYC).", "HSE06 single point with band energies (18 atoms, 40 k-points, bands at 1 k-point): 17 s on 16 vCPUs (AMD EPYC).", "HSE06 single point, 2 runs (cell with vacuum): 79 s (54 atoms, 6 k-points) and 4.6 min (126 atoms, 2 k-points) on 16 vCPUs (AMD EPYC).", "Together these used 13 vCPU-hours.", "These runs were for 3 cuts of its faces together."]}}